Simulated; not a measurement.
{"series": "CH3C(O)2CC(CH2)O*, on the clean faces of conductors", "what_changes": "the face", "about": "These values are gathered from the members' own records, and the series may have further members that aren't given here. A pair of members is compared in the methods that have both. The methods disagree on it if two put it in opposite orders, each by more than any stated margin, and it's otherwise too close to tell if one is within that margin. Signs are counted likewise. A percentage is null where the mean size is within the margin. Agreement between methods doesn't show that they're right.", "quantities": [{"quantity": "the energy of 5 CH4(g) + 3 H2O(g) → CH3C(O)2CC(CH2)O* + 10.5 H2(g), in eV", "methods_and_checks": ["Plane-wave PAW DFT. rev-vdW-DF2 made the structures and vibrations, from starts that learned potentials proposed, and r²SCAN+rVV10, optB88-vdW and RPBE are single points on those structures. optB88-vdW is close kin to rev-vdW-DF2, so their agreement shows little, and RPBE has no dispersion, so it binds large fragments too weakly. A star marks what is adsorbed. Each fragment is alone in its cell on a clean face, where a film that grows is crowded and rough. Energies are electronic, with no zero-point energy unless they say so. Against 9 binding energies of H, O and small molecules on Ru, Rh and Ir, derived from measurements, the mean absolute error was 0.33 eV (29% of the mean size) in rev-vdW-DF2, 0.49 (43%) in r²SCAN+rVV10, 0.33 (29%) in optB88-vdW and 0.29 (25%) in RPBE. In rev-vdW-DF2, all of them were too strong. RPBE's error is mostly that of NH₃ and two alkanes, which it binds too weakly or not at all. In rev-vdW-DF2, 7 differences between them of over 0.2 eV (0.61 on average) were 25% off, and 100% had the right sign. So rev-vdW-DF2 missed our pass mark (0.2 eV and 25%, with differences under 50% off and 85% right in sign). Trends between faces are barely tested. No measured case had a halogen, a precursor or a large ligand, or was on Mo or a compound."], "members": [{"member": "Mo(111)", "rev-vdW-DF2": 2.36, "r²SCAN+rVV10": 2.69, "optB88-vdW": 2.23, "RPBE": 5.23}, {"member": "Rh(211)", "rev-vdW-DF2": 5.18, "r²SCAN+rVV10": 5.49, "optB88-vdW": 5.06, "RPBE": 8.36}], "agreement": {"margin": 0.05, "all methods but RPBE": {"on_each_member's_sign": {"agree": 2, "disagree": 0}, "on_each_pair's_order": {"agree": 1, "disagree": 0}}, "all methods": {"on_each_member's_sign": {"agree": 2, "disagree": 0}, "on_each_pair's_order": {"agree": 1, "disagree": 0}}, "r²SCAN+rVV10 against rev-vdW-DF2": {"on_each_member's_sign": {"agree": 2, "disagree": 0}, "on_each_pair's_order": {"agree": 1, "disagree": 0}, "mean_difference": 0.32, "mean_absolute_difference_as_percent_of_the_mean_size": 8.5, "mean_absolute_difference_in_changes_between_members_as_percent_of_their_mean_size": 0.7}, "optB88-vdW against rev-vdW-DF2": {"on_each_member's_sign": {"agree": 2, "disagree": 0}, "on_each_pair's_order": {"agree": 1, "disagree": 0}, "mean_difference": -0.125, "mean_absolute_difference_as_percent_of_the_mean_size": 3.3, "mean_absolute_difference_in_changes_between_members_as_percent_of_their_mean_size": 0.4}, "RPBE against rev-vdW-DF2": {"on_each_member's_sign": {"agree": 2, "disagree": 0}, "on_each_pair's_order": {"agree": 1, "disagree": 0}, "mean_difference": 3.03, "mean_absolute_difference_as_percent_of_the_mean_size": 80.2, "mean_absolute_difference_in_changes_between_members_as_percent_of_their_mean_size": 11.0}}}]}